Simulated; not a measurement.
{"formula": "HfRuSi2", "space_group": "Immm", "property": "electric field gradients and quadrupole couplings", "method": {"name": "r²SCAN", "program": "dft", "known_error": "In our tests on 74 crystals, 83 quadrupole couplings of various elements lay typically 10% from the measured ones, and within 25% four times in five, though small ones can be far off."}, "notes": ["The gradients are for atoms at rest. Vzz is the tensor's principal value of largest size. A coupling is the size of eQVzz/h, for the isotope's tabulated quadrupole moment Q (Stone, IAEA, INDC(NDS)-0833, 2021). A site's number counts its element's sites in the structure's order.", "Spin–orbit coupling is left out, which can move the gradients at and beside Hf. In our tests it moved some heavy elements' by next to nothing, and Bi's in Bi₂Se₃ by over half."], "caution": "Some of these results are doubtful; see the notes after them.", "structure": {"cell": {"a": 5.376, "b": 7.769, "c": 17.282}, "sites": [["Hf", "4i", 0, 0, 0.1393], ["Hf", "8l", 0, 0.2584, 0.4054], ["Ru", "4g", 0, 0.2549, 0], ["Ru", "8k", 0.25, 0.25, 0.25], ["Si", "4e", 0.2684, 0, 0], ["Si", "4f", 0.277, 0.5, 0], ["Si", "4i", 0, 0, 0.2986], ["Si", "4j", 0.5, 0, 0.2072], ["Si", "8l", 0, 0.3512, 0.138]], "relaxed_in": "r²SCAN", "starting_structure": "a guess, made by putting other elements into another crystal's structure, and relaxing or resizing it with learned potentials"}, "values": {"sites": {"Hf1": {"Vzz_1e21_V_per_m2": 4.25, "asymmetry": 0.11, "Vzz_axis": "along a", "isotope": "177Hf", "quadrupole_coupling_size_MHz": 346, "highest_NQR_line_MHz": 74.0}, "Hf2": {"Vzz_1e21_V_per_m2": -11.8, "asymmetry": 0.31, "Vzz_axis": "along c", "isotope": "177Hf", "quadrupole_coupling_size_MHz": 960, "highest_NQR_line_MHz": 204}, "Ru1": {"Vzz_1e21_V_per_m2": -5.3, "asymmetry": 0.41, "isotope": "101Ru", "quadrupole_coupling_size_MHz": 58.9, "highest_NQR_line_MHz": 17.1}, "Ru2": {"Vzz_1e21_V_per_m2": 5.22, "asymmetry": 0.94, "isotope": "101Ru", "quadrupole_coupling_size_MHz": 58.1, "highest_NQR_line_MHz": 15.5}, "Si1": {"Vzz_1e21_V_per_m2": 3.39, "asymmetry": 0.52}, "Si2": {"Vzz_1e21_V_per_m2": -4.69, "asymmetry": 0.68}, "Si3": {"Vzz_1e21_V_per_m2": 5.45, "asymmetry": 0.31}, "Si4": {"Vzz_1e21_V_per_m2": -4.1, "asymmetry": 0.46}, "Si5": {"Vzz_1e21_V_per_m2": -4.11, "asymmetry": 0.61}}}, "ground_state": {"method": "r²SCAN", "program": "dft", "energy_above_hull_meV_per_atom": 31, "magnetic_order": "none"}, "notes_on_the_results": {"notes": ["At Ru1, Ru2, Si1, Si2, Si3, Si4 and Si5, a coarser mesh of k-points may change the gradient by up to a quarter, or by 0.04 × 10²¹ V/m² where it is small.", "Where the asymmetry is near 1, Vzz's sign and axis say little."]}, "run_times": {"this_property": ["r²SCAN single point with electric field gradients, 2 runs (24 atoms): 29 s (243 k-points) and 55 s (540 k-points) on 16 vCPUs (Intel Xeon)."]}}